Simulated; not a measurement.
{"formula": "WMo3S8", "space_group": "P-6m2", "property": "vacancy", "of": {"defect": "S vacancy", "site": ["S", "2h", "1/3", "2/3", 0.4375], "charge": 0}, "method": {"name": "r²SCAN+rVV10 supercell, relaxed in a fixed cell", "program": "dft", "known_error": "In 25 pure metals the vacancy's energy was 0.3 eV from the measured one on average and up to 1.1 eV off, and five vacancies other than O's in compounds with a gap were 0.2 to 1.1 eV too low; no alloy or metallic compound was checked, and of magnetic compounds only two oxides, whose O vacancies were 0.3 and 0.9 eV too high."}, "notes": ["It is in a supercell of 108 atoms that repeats every 9.5 Å.", "In the compound the chemical potential of S is at most its element's, and wherever it is lower, the vacancy costs less by as much.", "Only the neutral defect was calculated, though in a crystal with a gap a charged one may cost less.", "An element's sites are numbered in the order in which the structure lists them.", "The values leave out spin–orbit coupling."], "caution": "The crystal's structure or ground state is in some doubt; see the notes after the results.", "structure": {"cell": {"a": 3.172, "c": 24.897}, "sites": [["W", "1a", 0, 0, 0], ["Mo", "1b", 0, 0, 0.5], ["Mo", "2h", "1/3", "2/3", 0.2503], ["S", "2g", 0, 0, 0.1878], ["S", "2g", 0, 0, 0.3128], ["S", "2h", "1/3", "2/3", 0.0627], ["S", "2h", "1/3", "2/3", 0.4375]], "relaxed_in": "r²SCAN+rVV10", "starting_structure": "a calculated one from the Alexandria database"}, "values": {"formation_energy_with_its_atom_put_in_its_element_eV": 3.11, "the_same_with_no_atom_moved_eV": 3.26, "element_as": "orthorhombic S₈ (space group Fddd)", "change_of_net_moment_muB": 0.0}, "ground_state": {"method": "r²SCAN+rVV10", "program": "dft", "energy_above_hull_meV_per_atom": 0, "magnetic_order": "none"}, "notes_on_the_results": {"notes": ["Of the sites that DFT relaxed, the cheapest is S4.", "Relaxing moves the nearest atoms: 3 Mo by 0.02 Å inwards on average.", "The crystal's gap in r²SCAN+rVV10 is 1.00 eV, and the vacancy leaves 4.0 empty states in it, about 0.6 eV above the valence band. Its filled levels lie in the valence band or near it, so any electrons that it frees lie that low, which doesn't rule out a deep donor.", "A learned potential (PET-OMat) gave DFT its first guesses, and found no other low minimum by pushing the atoms around this vacancy. Also relaxed: S2, at the same energy (its largest move is S's 0.06 Å); S1, at the same energy (its largest move is S's 0.06 Å); S3, 0.17 eV higher (its largest move is W's 0.07 Å).", "The remaining notes are on the crystal's structure and ground state.", "The crystal's relaxation began in space group P3m1 with 12 atoms in the primitive cell, and ended within 0.03 Å of the higher symmetry of space group P-6m2.", "At its size, the gap in r²SCAN+rVV10 is typically 20 to 40% too narrow, by our tests, and can be under half the real one."]}, "run_times": {"this_property": ["The learned potential PET-OMat, relaxations of a supercell with a vacancy (107 atoms, 4 defect positions): 42 s on 16 vCPUs (AMD EPYC).", "r²SCAN+rVV10 relaxation in a fixed cell, 5 runs (4 k-points): from 26 s (108 atoms, 5 steps) to 33 s (107 atoms, 6 steps) on 16 vCPUs (AMD EPYC), summing to 2.5 min.", "r²SCAN+rVV10 single point, 15 runs (107 atoms): from 16 s (4 k-points) to 72 s (18 k-points) on 16 vCPUs (AMD EPYC), summing to 9.5 min.", "r²SCAN+rVV10 single point (12 atoms, 162 k-points): 14 s on 4 vCPUs (AMD EPYC).", "Together these used 3.4 vCPU-hours.", "Its runs, timed or not, include those on the perfect crystal, but not any shared ones behind its element's energy."]}}